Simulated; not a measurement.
{"formula": "Sc4CTe2S", "space_group": "P2/m", "property": "relaxed structure and formation energy", "method": {"name": "r²SCAN", "program": "dft", "known_error": "On compounds other than oxides and halides in our tests, it missed measured formation enthalpies by 0.06 eV per atom and volumes by 1.6% on average. Its competing phases and elements may have used any of our builds. Put on one zero, their energies agreed within 0.13 meV per atom in nine of ten, but about one magnetic run in fifty ended in another state."}, "notes": ["A learned potential took the relaxation's first steps, and DFT finished it. No distortion of lower symmetry was looked for, except any that an order of spins or orbitals brings, so the crystal may be unstable against one.", "The values with spin–orbit coupling rest on a further run, with no atom moved. All the others leave it out.", "The hull is built from a list of measured and predicted phases of these elements, in the same method. Most of those were relaxed by a learned potential and then loosely by DFT, which in a few left the potential's cell as it was.", "In our tests the cohesive energies of 22 transition metals missed by 0.4 eV per atom on average, and a compound carries its elements' errors in proportion.", "The states at the Fermi level are averaged over about 0.1 eV.", "A label such as Sc1 counts that element's sites, in the structure's order.", "The formation energy is relative to hcp Sc (ferromagnetic in r²SCAN, unlike the real metal; the moments lower that metal by about 40 meV per Sc atom), graphite, trigonal Te and orthorhombic S₈.", "Our list of phases has no other structure of this formula, so none was compared."], "structure": {"cell": {"a": 6.545, "b": 3.722, "c": 6.889, "beta": 108.26}, "sites": [["Sc", "2m", 0.2358, 0, 0.8095], ["Sc", "2n", 0.203, 0.5, 0.188], ["C", "1a", 0, 0, 0], ["Te", "1f", 0, 0.5, 0.5], ["Te", "1g", 0.5, 0, 0.5], ["S", "1e", 0.5, 0.5, 0]], "relaxed_in": "r²SCAN", "before_relaxation": {"source": "a calculated one from the Alexandria database", "space_group": "P2/m", "cell": {"a": 6.536, "b": 3.717, "c": 6.924, "beta": 108.06}, "sites": [["Sc", "2m", 0.2369, 0, 0.81], ["Sc", "2n", 0.2033, 0.5, 0.1872], ["C", "1a", 0, 0, 0], ["Te", "1f", 0, 0.5, 0.5], ["Te", "1g", 0.5, 0, 0.5], ["S", "1e", 0.5, 0.5, 0]]}}, "values": {"formation_energy_eV_per_atom": -1.389, "energy_above_hull_meV_per_atom": 58, "cohesive_energy_eV_per_atom": 5.29, "band_gap_eV": 0.0, "states_at_fermi_level_per_eV_per_atom": 0.39, "unenhanced_sommerfeld_coefficient_mJ_per_K2_per_mol_of_atoms": 0.92, "density_g_per_cm3": 4.99, "volume_Å3_per_atom": 19.92, "magnetic_order": "none", "formation_energy_with_spin_orbit_eV_per_atom": -1.385, "band_gap_with_spin_orbit_eV": 0.0, "states_at_fermi_level_with_spin_orbit_per_eV_per_atom": 0.39, "dimensions_of_bonding": 3, "is_polar": false, "nearest_neighbours_Å": {"Sc–C": 2.32, "Sc–S": 2.6, "Sc–Te": 2.86}, "neighbours": {"Sc1": "1 C at 2.32 Å, 2 S at 2.60 Å, 3 Te (2 at 2.89 and 1 at 3.14 Å) and 7 Sc at 3.26 to 3.72 Å [ScCS₂Te₃ octahedron, angles 77 to 100°]", "Sc2": "2 C at 2.41 Å, 1 S at 2.65 Å, 3 Te (1 at 2.86 and 2 at 3.04 Å) and 5 Sc (1 at 3.07, 2 at 3.26 and 2 at 3.43 Å) [ScC₂STe₃ octahedron, angles 75 to 101°]", "C": "6 Sc (2 at 2.32 and 4 at 2.41 Å)", "Te1": "6 Sc (2 at 2.86 and 4 at 2.89 Å)", "Te2": "6 Sc (4 at 3.04 and 2 at 3.14 Å)", "S": "6 Sc (4 at 2.60 and 2 at 2.65 Å)"}, "lowest_mixture_of_other_formulas": [{"formula": "Sc2CS", "space_group": "R-3m", "share_of_atoms": 0.5, "formation_energy_eV_per_atom": -1.551, "structure_is_from": "Alexandria"}, {"formula": "ScTe", "space_group": "P6_3/mmc", "share_of_atoms": 0.5, "formation_energy_eV_per_atom": -1.342, "structure_is_from": "the Materials Project"}], "energy_above_that_mixture_meV_per_atom": 58}, "notes_on_the_results": {"notes": ["Through its 1 C, 3 Te and 2 S, Sc1 shares edges with 12 Sc, and corners with 6 Sc (Sc–C/S/Te–Sc 180°). Through its 2 C, 3 Te and 1 S, Sc2 shares edges with 12 Sc, and corners with 6 Sc (Sc–C/S/Te–Sc 180°).", "No lower state came from starting with parallel spins."]}, "run_times": {"relaxation_and_ground_state": ["The learned potential PET-MAD, first guess at the structure, which DFT may not use (8 atoms): 15 s on 4 vCPUs (AMD EPYC).", "r²SCAN single point, 4 runs (8 atoms): from 10 s (200 k-points, light settings) to 21 s (200 k-points, spin-polarised, light settings) on 4 vCPUs (AMD EPYC), summing to 60 s.", "r²SCAN single point (8 atoms, 560 k-points): 13 s on 16 vCPUs (AMD EPYC).", "r²SCAN relaxation (8 atoms, 240 k-points, 5 steps): 13 s on 16 vCPUs (AMD EPYC).", "r²SCAN single point with band energies (8 atoms, 294 k-points, bands at 384 k-points): 11 s on 16 vCPUs (AMD EPYC).", "r²SCAN single point with density of states (8 atoms, 128 k-points, 1,024-point k-mesh for the density of states): 9 s on 16 vCPUs (AMD EPYC).", "r²SCAN+SOC single point with density of states (8 atoms, 128 k-points, 1,024-point k-mesh for the density of states): 29 s on 16 vCPUs (AMD EPYC).", "Together these used 25 vCPU-minutes."]}}